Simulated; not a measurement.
{"formula": "Sr3MgOs2O9", "space_group": "P-3m1", "property": "magnetocrystalline anisotropy and orbital moments", "method": {"name": "r²SCAN with spin–orbit coupling, in the projected form, by second variation", "program": "dft", "known_error": "On insulators with first-row d³ or high-spin d⁵ ions in our tests, it missed the measured anisotropy by up to 0.35 meV per magnetic atom. On eight of those in the DFT code, second variation missed by up to 0.13 meV, which was half of that crystal's measured value, and gave the wrong sign for one with a tiny anisotropy. r²SCAN has no unique form for spins that can tilt. On 60 random magnets with small cells, in the DFT code but with older PAW data and coarser k-meshes, the spin–orbit part in its multicollinear form, which we trust less, differed from the projected form's by a median of 21%, and had the other sign for 6. In the projected form, second variation came within 10% of self-consistent runs for 56 of the 58 of those that had both."}, "notes": ["With so heavy an element, second variation can be a third off a self-consistent result.", "With 4d and 5d ions we have set three insulators against measurements, whose sizes are uncertain by a factor of two or three. For SrRu₂O₆ and NaOsO₃ r²SCAN gave the measured easy axis, but a smaller size, by up to about five times, or fifteen with canting left out. For (NH₄)₂ReF₆, with rubidium standing in for its ammonium, it gave about twice the size that a powder's susceptibility suggests, and the other sign.", "The anisotropy is for 0 K, and includes the dipolar energy. We haven't tested the orbital moments against measurements.", "An element's sites are numbered as they come in the structure.", "The remaining notes are on the crystal's structure and ground state.", "With spin–orbit coupling a gap in r²SCAN is usually too narrow, so it needn't be nearer the real one than the gap without.", "The magnetic orders were compared without spin–orbit coupling, which is strong on Os, and can change which is lowest.", "r²SCAN can choose the wrong magnetic order, or give one to a crystal that really has none."], "caution": "The crystal's structure or ground state is in some doubt; see the notes after the results.", "structure": {"cell": {"a": 5.582, "c": 6.839}, "sites": [["Sr", "1a", 0, 0, 0], ["Sr", "2d", "1/3", "2/3", 0.345], ["Mg", "1b", 0, 0, 0.5], ["Os", "2d", "1/3", "2/3", 0.8322], ["O", "3e", 0.5, 0, 0], ["O", "6i", 0.1712, 0.8288, 0.6726]], "relaxed_in": "r²SCAN", "starting_structure": "a calculated one from the Alexandria database"}, "values": {"anisotropy_constant_MJ_per_m3": 0.91, "anisotropy_energy_meV_per_magnetic_atom": 0.53, "easy_axis": "c", "direction_is_clear_of_the_known_error": true, "orbital_moments_μB": {"spins along c": {"Os": -0.077, "O2": 0.013}, "spins along a": {"Os": -0.074, "O2": 0.012}}}, "ground_state": {"method": "r²SCAN", "program": "dft", "energy_above_hull_meV_per_atom": 0, "magnetic_order": "antiferromagnetic"}, "notes_on_the_results": {"notes": ["In the calculated order, spins are opposed in all of the Os–Os pairs at 3.96 Å and in 1/3 at 5.58 Å. The real crystal's pattern can be another.", "Spin–orbit coupling is added to the collinear state by second variation. In r²SCAN the spin moments within atomic spheres are Os ±1.14, O2 ±0.14 μB. Without spin–orbit coupling, and on a rough k-mesh, the gap is about 1.2 eV.", "The easy axis is c. Spins at right angles to it, along a, cost 0.53 meV per magnetic atom more, so K = 0.91 MJ/m³, to within about 0.03 from the k-points and their smearing.", "In meV per magnetic atom, the energy along a less that along c is made of +0.53 from spin–orbit coupling in second variation and −0.01 from the dipolar fields between the atoms (without a sample's shape). Half the change in each element's spin–orbit energy is Sr −0.01, Mg +0.00, Os +0.49, O +0.00. That splits what two elements cause together equally between them, and would add up to the first part if second order were exact.", "Orbital moments are means over a site's atoms, projected on orthogonalised (Löwdin) atomic orbitals, in second variation, and positive where parallel to the atom's spin.", "The dipolar part is summed over the spin density of the run without spin–orbit coupling. It leaves out each atom's field on itself, taking an atom to be all the points that lie nearest to it.", "In its projected form, r²SCAN sees the spin density only along the direction that is being tested, so a tilt of the spins away from that direction has no exchange field.", "The finest k-mesh has 512 points, with a smearing of 0.05 eV. The directions are compared by their free energies at that smearing. The PAW data and the cutoff, of 594 eV, are the defaults of the DFT code.", "The remaining notes are on the crystal's structure and ground state.", "Without a U, the gap in r²SCAN of a compound with moments on an open d shell can be several times too narrow."]}, "run_times": {"this_property": ["r²SCAN single point (15 atoms, 4×4×4 k-mesh, spin-polarised): 16 s on 4 vCPUs (Intel Xeon).", "NumPy and SciPy, dipolar sum over the spin density: 11 s on 4 vCPUs (Intel Xeon).", "r²SCAN single point with force-theorem magnetic anisotropy, continued from the converged state (15 atoms, 4×4×4 k-mesh, 8×8×8 k-mesh for the non-self-consistent bands, spin-polarised): 2.7 min on 4 vCPUs (Intel Xeon).", "Together these used 13 vCPU-minutes."]}}